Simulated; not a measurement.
{"formula": "HfP2O7", "space_group": "P-1", "property": "relaxed structure and formation energy", "method": {"name": "r²SCAN", "program": "dft", "known_error": "On oxides and halides in our tests, it missed measured formation enthalpies by 0.07 eV per atom and volumes by 1% on average. Its competing phases and elements may have used any of our builds. Put on one zero, their energies agreed within 0.13 meV per atom in nine of ten, but about one magnetic run in fifty ended in another state."}, "notes": ["A learned potential took the relaxation's first steps, and DFT finished it. No distortion of lower symmetry was looked for, except any that an order of spins or orbitals brings, so the crystal may be unstable against one.", "The values with spin–orbit coupling rest on a further run, with no atom moved. All the others leave it out.", "The hull is built from a list of measured and predicted phases of these elements, in the same method. Most of those were relaxed by a learned potential and then loosely by DFT, which in a few left the potential's cell as it was.", "In our tests the cohesive energies of 22 transition metals missed by 0.4 eV per atom on average, and a compound carries its elements' errors in proportion.", "A label such as Hf1 counts that element's sites, in the structure's order.", "The formation energy is relative to hcp Hf, black P (measured enthalpies usually start from red P or else from white P, which lies higher) and O₂ molecules.", "The relaxed crystal is itself among the listed phases, one from the Materials Project.", "The gap in r²SCAN is typically 20 to 30% too narrow, by our tests."], "structure": {"cell": {"a": 5.045, "b": 7.144, "c": 8.434, "alpha": 91.81, "beta": 94.34, "gamma": 105.66}, "sites": [["Hf", "1a", 0, 0, 0], ["Hf", "1h", 0.5, 0.5, 0.5], ["P", "2i", 0.0013, 0.3663, 0.7399], ["P", "2i", 0.3718, 0.7477, 0.8115], ["O", "2i", 0.0833, 0.8064, 0.1585], ["O", "2i", 0.167, 0.3299, 0.6048], ["O", "2i", 0.1833, 0.8789, 0.8267], ["O", "2i", 0.2024, 0.5348, 0.8578], ["O", "2i", 0.2424, 0.5614, 0.3193], ["O", "2i", 0.3768, 0.1938, 0.0694], ["O", "2i", 0.4474, 0.7266, 0.6421]], "relaxed_in": "r²SCAN", "before_relaxation": {"source": "a calculated one from the Materials Project", "space_group": "P-1", "cell": {"a": 5.024, "b": 7.096, "c": 8.414, "alpha": 91.71, "beta": 94.25, "gamma": 105.57}, "sites": [["Hf", "1a", 0, 0, 0], ["Hf", "1h", 0.5, 0.5, 0.5], ["P", "2i", 0.0015, 0.366, 0.7398], ["P", "2i", 0.3741, 0.7482, 0.8113], ["O", "2i", 0.0851, 0.8069, 0.1582], ["O", "2i", 0.1691, 0.3291, 0.6055], ["O", "2i", 0.1884, 0.8818, 0.8283], ["O", "2i", 0.2019, 0.5351, 0.8573], ["O", "2i", 0.2413, 0.5607, 0.3206], ["O", "2i", 0.373, 0.1958, 0.0708], ["O", "2i", 0.4472, 0.7268, 0.6413]]}}, "values": {"formation_energy_eV_per_atom": -2.869, "energy_above_hull_meV_per_atom": 17, "cohesive_energy_eV_per_atom": 6.17, "band_gap_eV": 6.06, "gap_is_direct": false, "least_direct_gap_eV": 6.2, "density_g_per_cm3": 4.02, "volume_Å3_per_atom": 14.57, "magnetic_order": "none", "formation_energy_with_spin_orbit_eV_per_atom": -2.867, "band_gap_with_spin_orbit_eV": 5.99, "least_direct_gap_with_spin_orbit_eV": 6.14, "dimensions_of_bonding": 3, "is_polar": false, "nearest_neighbours_Å": {"P–O": 1.51, "Hf–O": 2.05}, "neighbours": {"Hf1 and Hf2": "6 O at 2.05 to 2.07 Å [HfO₆ octahedron, angles 85 to 95°]", "P1 and P2": "4 O at 1.51 to 1.61 Å", "O1, O2, O3, O5, O6 and O7": "1 P at 1.51 to 1.52 Å and 1 Hf at 2.05 to 2.07 Å (P–O–Hf 134 to 153°)", "O4": "2 P at 1.61 Å (127° apart)"}, "lowest_mixture_of_other_formulas": [{"formula": "Hf2O(PO4)2", "space_group": "C2/m", "share_of_atoms": 0.65, "formation_energy_eV_per_atom": -3.12, "structure_is_from": "the Materials Project"}, {"formula": "P2O5", "space_group": "Pnma", "share_of_atoms": 0.35, "formation_energy_eV_per_atom": -2.118, "structure_is_from": "the Materials Project"}], "energy_above_that_mixture_meV_per_atom": -99}, "measured": ["Measured on HfP2O7 (Pa-3): density 4.278 g/cm³ (X-ray)."], "notes_on_the_results": {"notes": ["Through its 6 O, each Hf shares corners with 6 P. Through its 4 O, each P shares corners with 3 Hf and 1 P (P–O–P 127°).", "The crystal lies 17 meV per atom above another structure of this formula, one from the Materials Project in space group P2_1/c. That structure has a formation energy of −2.886 eV per atom and 14.8 Å³ per atom, and is listed with 40 atoms in its primitive cell. On its own mesh of k-points, that structure's gap is 5.9 eV in r²SCAN.", "No moments survive from a start with parallel spins.", "The band gap is indirect, from a point near k = (0, 0.33, −0.12) to the zone-boundary point k = (0.5, −0.5, 0). The least direct gap lies at the zone-boundary point k = (0.5, −0.5, 0). Here k is in the reciprocal axes of the conventional cell."]}, "run_times": {"relaxation_and_ground_state": ["The learned potential PET-MAD, first guess at the structure, which DFT may not use (20 atoms): 13 s on 4 vCPUs (AMD EPYC).", "r²SCAN single point, 2 runs (20 atoms): 12 s (40 k-points, spin-polarised) and 15 s (160 k-points) on 16 vCPUs (AMD EPYC).", "r²SCAN single point (20 atoms, 24 k-points): 12 s on 4 vCPUs (AMD EPYC).", "r²SCAN relaxation (20 atoms, 40 k-points, 5 steps): 11 s on 16 vCPUs (AMD EPYC).", "r²SCAN single point with band energies, 2 runs (20 atoms, 40 k-points): 6 s (bands at 38 k-points) and 15 s (bands at 129 k-points) on 16 vCPUs (AMD EPYC).", "r²SCAN+SOC single point with band energies (20 atoms, 24 k-points, bands at 15 k-points): 18 s on 16 vCPUs (AMD EPYC).", "Together these used 22 vCPU-minutes."]}}